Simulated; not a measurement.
{"formula": "Zr2N2S", "space_group": "P-3m1", "property": "band gap under pressure", "method": {"name": "r²SCAN, from cells of slightly less and more volume with the shape and atoms relaxed, at 0 K", "program": "dft", "known_error": "In our tests of r²SCAN on nine mostly stiff crystals without moments, the gap's dE/d ln V was on average 1.0 eV from the measured one and its dE/dP 7 meV per GPa, though a soft crystal's error per GPa can be many times that."}, "notes": ["The remaining notes are on the crystal's structure and ground state.", "A real form can lie above another if it is made at high pressure or temperature. DFT can also misrank two forms, as r²SCAN puts rutile above anatase, and hcp Co above bcc."], "caution": "Some of these results are doubtful; see the notes after them.", "values": {"gap_slope_with_pressure_meV_per_GPa": 1.9, "gap_slope_with_log_volume_eV": -0.32, "least_direct_gap_slope_with_log_volume_eV": -0.81, "hydrostatic_bulk_modulus_GPa": 168}, "structure": {"cell": {"a": 3.618, "c": 6.439}, "sites": [["Zr", "2d", "1/3", "2/3", 0.296], ["N", "2d", "1/3", "2/3", 0.6342], ["S", "1a", 0, 0, 0]], "relaxed_in": "r²SCAN", "starting_structure": "a measured one from the Crystallography Open Database"}, "ground_state": {"method": "r²SCAN", "program": "dft", "energy_above_hull_meV_per_atom": 11, "band_gap_eV": 0.89, "magnetic_order": "none"}, "notes_on_the_results": {"notes": ["With 2% less and more volume (steps of 0.02 in ln V), and the shape and atoms relaxed, the pressure changes by +3.50 and −3.21 GPa, which is a bulk modulus of 168 GPa. Each 1% of volume changes a by 0.30% and c by 0.40%.", "The r²SCAN gap changes by +6 meV when squeezed and by −6 meV when stretched, so dE/d ln V is −0.32 eV and dE/dP is 1.9 meV per GPa.", "The least direct gap changes by +15 meV when squeezed and by −17 meV when stretched, so its dE/d ln V is −0.81 eV and its dE/dP is 4.8 meV per GPa.", "A slope of under 1 eV in the volume is within the method's error, so even its sign is unsure.", "The remaining notes are on the crystal's structure and ground state.", "The crystal lies 11 meV per atom above another structure of this formula, a measured one (COD 4124514) in space group P6_3/mmc.", "At its size, the gap in r²SCAN is typically 20 to 40% too narrow, by our tests, and can be under half the real one."]}, "run_times": {"this_property": ["r²SCAN relaxation in a fixed cell, 5 runs (5 atoms, 600 k-points): from 7 s (1 step) to 13 s (4 steps) on 4 vCPUs (AMD EPYC), summing to 50 s.", "r²SCAN single point with band energies, 3 runs (5 atoms, 196 k-points): from 5 s (bands at 40 k-points) to 7 s (bands at 65 k-points) on 4 vCPUs (AMD EPYC), summing to 18 s.", "Together these used 4.5 vCPU-minutes."]}}